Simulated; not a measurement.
{"formula": "Sr3Ru2O7", "space_group": "Ccce", "property": "barrier to an atom's migration", "of": {"atom": "O", "mechanism": "vacancy", "path": "the easiest"}, "method": {"name": "r²SCAN in a supercell, on paths from nudged elastic bands in the learned potential PET-OMat", "program": "The DFT code, with UPET 0.3.1 and ASE 3.30 for the paths"}, "notes": ["The barrier is the least energy, above the lowest form of one isolated vacancy, at which the hops that were found join into an endless path. The energy to make the vacancy, its binding to other defects, and zero-point motion are left out.", "The supercell has 96 atoms and repeats every 7.8 Å, with the crystal's lattice held. The vacancy is neutral, since the crystal comes out as a metal. If the real one has a gap, its vacancy may be charged, and have another barrier.", "The potential's own figures come from structures that the learned potential PET-OMat relaxed and DFT didn't. The potential was trained on PBE.", "Within one search, any second potential only recalculates the energies, with no atom moved, and its figures aren't given here.", "An element's sites are numbered in the order in which the structure lists them.", "The search follows a limited number of forms and hops, and can miss a lower path.", "Fixed settings of the search for hops, unless a run says otherwise: BFGS relaxes the defect's forms to 0.015 eV/Å or for 150 steps, whichever comes first. Each hop is first relaxed halfway along, in up to 5 of the roomiest ways past the atoms in between. Only hops that may bear on a barrier, and a few more, get a band, by one of those ways. Another way gets one only if its middle lies below that band's top, so a lower way can be missed. A band starts with 5 to 9 images between its ends, and has springs of 1 eV/Å² and the improved tangent. FIRE moves it to 0.3 eV/Å or for 25 steps, and then, with its top image climbing and looser limits for the others, to 0.04 eV/Å or for 80 steps. A band that passes a resting place is split there. A top image that hasn't settled is then moved on its own, by BFGS. A hop is given up if its ends relax to other places, if over 0.12 eV/Å is left on its top image, or if an atom jumps over 2.2 Å between images. In a larger cell BFGS relaxes each form and saddle to 0.01 eV/Å or for 110 steps, with a saddle kept from moving along its band. Any band still running 120 minutes into the search is stopped, and so is any relaxation at 180 minutes.", "Fixed settings of DFT's correction of a hop: it takes up to 10 quasi-Newton steps, which start from the potential's force constants and move no atom over 0.2 Å. They end once the next is predicted to change the energy by under 0.02 eV, or 0.06 after the last that is allowed, and that change is added. A saddle whose first forces reach 0.15 eV/Å (rms) is also tested by a step off it, if any step is left.", "The remaining notes are on the crystal's structure and ground state.", "Without a U, r²SCAN can turn an insulating oxide or halide with moments into a metal.", "r²SCAN can give a metal moments that are too large, or that the real one lacks, and can choose the wrong order."], "caution": "Some of these results are doubtful; see the notes after them.", "structure": {"origin_choice": 2, "cell": {"a": 5.531, "b": 20.583, "c": 5.532}, "sites": [["Sr", "4a", 0, 0.25, 0.25], ["Sr", "8f", 0, 0.0644, 0.25], ["Ru", "8f", 0, 0.6531, 0.25], ["O", "4b", 0, 0.25, 0.75], ["O", "8f", 0, 0.5555, 0.25], ["O", "16i", 0.2144, 0.154, 0.0358]], "relaxed_in": "r²SCAN", "starting_structure": "a calculated one from the Materials Project"}, "values": {"barrier_eV": 1.84, "path_crosses_the_crystal": "in the ac plane", "hops_calculated_in_DFT": [{"between": "O3 and O2", "length_Å": 2.83, "saddle_above_the_lowest_form_eV": 1.68}, {"between": "O3 and O1", "length_Å": 2.79, "saddle_above_the_lowest_form_eV": 1.83}, {"between": "O3 and O1", "length_Å": 2.79, "saddle_above_the_lowest_form_eV": 1.84}, {"between": "O3 and O3", "length_Å": 2.79, "direction": "in the ac plane", "saddle_above_the_lowest_form_eV": 1.89}, {"between": "O3 and O2", "length_Å": 2.83, "saddle_above_the_lowest_form_eV": 1.95}], "energy_above_the_lowest_form_eV": {"O3": 0.0, "O1": 0.45}, "neighbours_of_the_moving_atom": {"at_the_limiting_saddle": "1 Ru at 1.82 Å and 2 Sr at 2.36 to 2.43 Å", "nearest_other_atom_there": "O at 2.63 Å", "nearest_Ru_there_had_they_not_moved": "1.75 Å", "nearest_Ru_when_it_is_on_its_lattice_site": "2 at 2.00 Å"}, "by_the_learned_potential_alone": {"barrier_without_size_correction_eV": null, "energies_along_the_limiting_hop_without_size_correction_eV": [0.0, 0.11, 0.94, 1.48, 0.95, 0.47, 0.43], "limiting_hop_bows_by_Å": 0.3}}, "ground_state": {"method": "r²SCAN", "program": "dft", "energy_above_hull_meV_per_atom": 0, "magnetic_order": "ferromagnetic", "kind_of_order_is_decided_in_this_method": false}, "notes_on_the_results": {"notes": ["As the potential relaxes it in this supercell, without DFT, the vacancy is lowest at O3. It is 0.42 eV higher at O1 and 0.83 eV higher at O2.", "The barrier isn't corrected for the strain between the defect and its periodic copies, which is often worth 0.1 eV. The potential's correction, from a cell of 192 atoms (11.1 Å), wasn't applied, since its energies shift there against each other by up to 0.28 eV, which is more than strain would explain, so the cell's size may matter more than usual.", "The supercell's net moment is 32.2 μB with the vacancy at rest, and 30.0 at the saddle. Each was started from one pattern of spins, and other states of the spins or orbitals, which weren't searched, could shift the barrier.", "On the potential's vacancy and saddle, r²SCAN found forces of 0.12 eV/Å (rms). Relaxing them in r²SCAN moved atoms by up to 0.08 Å. That took 1 step for the vacancy and 1 step for the saddle.", "Of 24 candidate hops, the potential has a finished band for 10. With no correction for the cell's size, it has the limiting hop's top at 1.48 eV. The lowest hops that this calculation left to the potential are one from O2 to O2, of 3.91 Å along ⟨101⟩, with its top at 2.53 eV; one from O2 to O2, of 3.59 Å in the ab plane, at 2.68 eV; one from O2 to O2, of 3.59 Å in the bc plane, at 2.72 eV. Those with no finished band include one from O3 to O3, of 3.95 Å in the ac plane, whose roughly relaxed middle lies at 2.81 eV.", "Joining hops into one network in all three directions takes 3.15 eV, by a calculation that rests partly on structures which only the potential relaxed.", "The potential's own barrier has no value, since the vacancy's forms shift against each other by 0.18 eV between supercells of 96 and 192 atoms. Taken as they stand, its energies give 1.48 eV in this supercell. PET-OMat takes no spins as input, and learned mostly from parallel ones.", "The remaining notes are on the crystal's structure and ground state.", "The magnetic order is undecided, since the lowest states are too close to rank with confidence.", "The ground state leaves out spin–orbit coupling, which is strong on Ru, and can change or remove the moments, and with them the order and any gap."]}, "run_times": {"this_property": ["The learned potential PET-OMat, relaxations and nudged elastic bands for a vacancy's hops, then single points of the smaller cell in MACE-MPA-0 (95 atoms, at least 10 paths, minima and saddles relaxed again with 191 atoms): 20 min on 16 vCPUs (AMD EPYC).", "The learned potential PET-OMat, finite-difference Hessian to precondition DFT's steps, 7 runs (95 atoms): 61 s to 1.8 min each on 4 vCPUs (AMD EPYC), summing to 11 min.", "r²SCAN single point, 24 runs (95 atoms, 50 k-points, spin-polarised): 5.2 to 10 min each on 16 vCPUs (AMD EPYC), summing to 3.1 h.", "Together these used 56 vCPU-hours."]}}